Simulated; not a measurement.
{"formula": "Ta2NiS5", "space_group": "Cmcm", "property": "relaxed structure and ground state", "method": {"name": "PBE+U (U = 6.2 eV on Ni)", "program": "dft", "in_general": "The crystal is relaxed with density functional theory in a plane-wave PAW code, using PBE+U, with spin. That is PBE, a GGA functional, with Dudarev's U of 2.4 eV on V, 2.8 eV on Cr, 3.9 eV on Mn, 3.5 eV on Fe, 3.32 eV on Co, 6.2 eV on Ni, 4.38 eV on Mo and 6.2 eV on W. DFT starts from a learned potential's guess (PET-MAD or PET-OMat) where that lies near the starting structure, and from the starting structure too where the guess goes far. A few collinear magnetic orders are tried wherever a moment survives, and the relaxation keeps the starting symmetry unless such an order, or an order of the orbitals, lowers it. All this is at 0 K, for perfectly ordered crystals, without zero-point energy, spin–orbit coupling or long-range dispersion forces. Each U acts on the metal's d orbitals, made orthogonal to its neighbours' orbitals. The values are those that Wang et al. use (2021, Sci. Rep. 11, 15496), but we refitted V's, Cr's and Fe's to measured enthalpies, since theirs act on other orbitals and are too strong on these. With a U the d electrons can settle in several states. So where a magnetic ion's electrons have a choice of orbitals, or a magnet has little or no gap, the DFT code searches for the lowest state within the cell. Where its orbitals have less symmetry than the crystal, the atoms are free to follow."}, "values": {"volume_Å3_per_atom": 22.9, "density_g_per_cm3": 5.27, "band_gap_eV": 0.0, "magnetic_order": "none"}, "structure": {"cell": {"a": 3.444, "b": 13.947, "c": 15.257}, "sites": [["Ni", "4c", 0, 0.1969, 0.25], ["Ta", "8f", 0, 0.2774, 0.6093], ["S", "4c", 0, 0.8041, 0.25], ["S", "8f", 0, 0.1019, 0.1324], ["S", "8f", 0, 0.3366, 0.0512]], "relaxed_in": "PBE+U (U = 6.2 eV on Ni)", "starting_structure": "a calculated one from the Materials Project", "before_relaxation": {"space_group": "Cmcm", "cell": {"a": 3.43, "b": 12.67, "c": 15.162}, "sites": [["Ni", "4c", 0, 0.1992, 0.25], ["Ta", "8f", 0, 0.2782, 0.609], ["S", "4c", 0, 0.8138, 0.25], ["S", "8f", 0, 0.0904, 0.1361], ["S", "8f", 0, 0.3467, 0.0501]]}}, "notes_on_the_results": {"notes": ["Relaxed Ta₂NiS₅: space group Cmcm, 16 atoms in the primitive cell, 22.90 Å³ per atom, 5.27 g/cm³", "Neighbours: Ni has 4 S (2 at 2.23 and 2 at 2.28 Å) and 4 Ta at 2.78 Å [NiS₄ tetrahedron, angles 98 to 113°]. Ta has 6 S (3 at 2.43, 2 at 2.51 and 1 at 2.58 Å) and 2 Ni at 2.78 Å [TaS₆ octahedron, angles 82 to 101°]. S1 has 2 Ni at 2.28 Å and 2 Ta at 2.43 Å. S2 has 1 Ni at 2.23 Å and 2 Ta at 2.43 Å. S3 has 3 Ta (2 at 2.51 and 1 at 2.58 Å). The shortest Ni–Ni distance is 3.44 Å and Ta–Ta 3.44 Å.", "The strongest bonds, judged by their lengths, form layers, and the shortest contact between those is S–S at 4.26 Å.", "Formation energy: not given, since in PBE+U it is measured from an energy of Ni fitted to oxides and halides, which may not hold here. In our tests in r²SCAN+U such fitted energies put FeS₂, MoS₂, VN, WC and NiAl 0.3 to 0.6 eV per atom above their measured enthalpies.", "Energy above competing phases: not given, for the same reason.", "Magnetism: no moments. No lower state came from starting with parallel or opposed spins.", "Occupations of the d shells' natural orbitals, out of 1 for each spin, with U = 6.2 eV on Ni: Ni, 0.95, 0.93 × 2, 0.85 × 2 in both spins.", "Band gap (PBE+U): none, or under 0.05 eV, as the valence and conduction bands touch or nearly do. They are at most 0.03 eV apart, and the search goes no further. The density of states at the Fermi level, averaged over about 0.1 eV, is 0.06 per eV per atom."], "on_the_method": {"caveats": ["Formation energy: not given, since in PBE+U it is measured from an energy of Ni fitted to oxides and halides, which may not hold here. In our tests in r²SCAN+U such fitted energies put FeS₂, MoS₂, VN, WC and NiAl 0.3 to 0.6 eV per atom above their measured enthalpies."]}}, "run_times": {"this_calculation": ["PBE+U single point, 7 runs (16 atoms): from 10 s (40 k-points, spin-polarised) to 32 s (96 k-points, spin-polarised, light settings) on 4 vCPUs (AMD EPYC), summing to 2.2 min.", "PBE+U single point, 3 runs (32 atoms, 48 k-points, spin-polarised, light settings): 15 to 24 s each on 16 vCPUs, summing to 60 s.", "PBE+U relaxation, 2 runs (16 atoms): 11 s (324 k-points, 2 steps) and 28 s (225 k-points, 9 steps) on 16 vCPUs.", "PBE+U single point with band energies, 2 runs (16 atoms, 324 k-points): 8 s (bands at 4 k-points) and 22 s (bands at 124 k-points) on 16 vCPUs.", "Together these used 43 vCPU-minutes."]}}